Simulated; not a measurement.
{"formula": "KFe(HPO3)2", "space_group": "P6_3mc", "property": "lattice thermal conductivity", "of": {"temperature_K": 300}, "method": {"name": "the phonons' Boltzmann equation with three-phonon, four-phonon and isotope scattering but none by spins, and wave-like tunnelling between branches, on forces from r²SCAN+U", "program": "The DFT code, phono3py 4.13 and FourPhonon 1.3, with our own scripts for the force constants", "known_error": "In our tests near 300 K, some in PBEsol, crystals that were too anharmonic for this method or had imaginary modes came out at 0.3 to 4 times the measured value."}, "notes": ["The crystal is taken as perfectly ordered, and any mixing of its elements on one kind of site, as in a solid solution, would usually lower the conductivity, and greatly if their masses differ widely.", "An element's sites are numbered in the order in which the structure lists them.", "Wavevectors q are in the reciprocal axes of the conventional cell.", "The remaining notes are on the crystal's structure and ground state.", "In our tests on oxides, the gap in r²SCAN with a U missed measured ones by 0.5 eV on average, and was about as often too wide as too narrow.", "r²SCAN+U can choose the wrong magnetic order, or give one to a crystal that really has none."], "caution": "Some of these results are doubtful; see the notes after them.", "structure": {"cell": {"a": 5.342, "c": 12.21}, "sites": [["K", "2b", "1/3", "2/3", 0], ["Fe", "2b", "1/3", "2/3", 0.296], ["H", "2a", 0, 0, 0.2399], ["H", "2b", "1/3", "2/3", 0.5515], ["P", "2a", 0, 0, 0.3537], ["P", "2b", "1/3", "2/3", 0.6657], ["O", "6c", 0.1572, 0.8428, 0.3937], ["O", "6c", 0.4921, 0.5079, 0.6987]], "relaxed_in": "r²SCAN+U (U = 2.5 eV on Fe)", "starting_structure": "a calculated one from the Materials Cloud three-dimensional crystals database, as copied in the data set Massive Atomic Diversity"}, "values": {"conductivity_W_per_m_K": null}, "ground_state": {"method": "r²SCAN+U", "program": "dft", "energy_above_hull_meV_per_atom": 34, "magnetic_order": "antiferromagnetic"}, "notes_on_the_results": {"notes": ["The conductivity isn't settled, since the calculation gives its phonons a mean width of 10.5% of their frequencies, which is too wide for the method, whose limit is 8%. That width may be the method's error, since the crystal has stiff bonds, with phonons up to 2558 cm⁻¹, and where such bonds swing, as in a molecular ion, this method can overstate four-phonon scattering. Without four-phonon scattering, whose calculated rates are unsure once they are so high, the mean width would be 4.7%. The fitted force constants give no imaginary phonon.", "The solution itself came to 1.71 W/(m K), as a mean over directions. That and the figures below may be far off, and count as no values. In our tests, crystals that were too anharmonic mostly came out at 0.4 to 0.9 times their measured conductivities, but CuI at 4 times. The force constants were fitted to the forces in 30 randomly displaced supercells, with Born charges found by perturbation theory with PBEsol+U, on the crystal as relaxed in that, with a U of 3.5 eV on Fe.", "By direction, the solution came to 2.08 W/(m K) in the plane of a and b, and 0.97 along c.", "The forces are those of the antiferromagnetic state that was calculated, at 0 K. Its spins then have less symmetry than the crystal, so the fit averages the force constants over their domains, and misses the harmonic forces by 0.2%. Heat that the spins carry is left out, and so is their scattering of phonons. That scattering would lower the lattice's part, above all where the spins are disordered. In our test at 300 K, MnF₂, MnO and MnTe, and NiO and Fe₂O₃ with a U, came out at 0.7 to 1.4 times their measured conductivities, but Cr₂O₃ at 3.4 times.", "The heat capacity is 2.02 MJ/(m³ K). In displacements as large as classical thermal motion's, the cubic forces are 15% of the harmonic ones. The strongest bonds set that figure, which says little of a loosely held atom. Over all the modes, most of which carry little heat, the phonons' widths are on average 10.5% of their frequencies, and would be 4.7% without four-phonon scattering. Four-phonon collisions make 29% of the scattering of those that carry the heat.", "Half of the heat is carried by phonons below 66 cm⁻¹, and nine tenths below 204, in a spectrum that reaches 2558 and whose widest gap runs from 1192 to 2541. Half is carried by free paths of over 12 nm, in modes that hold 0.67% of the heat capacity. Half is carried by phonons that are faster than 3.3 km/s, and half by those that live longer than 2.9 ps. These medians follow whichever modes still carry the heat, so more scattering can raise them. Those figures are of the mean over directions. In the worst one, half of the heat is carried by modes that hold 0.15% of the heat capacity, and the carriers' velocities have a median component that way of 2.5 km/s, and their lifetimes a median of 3.9 ps. In the best, those are 0.37%, 2.8 km/s and 2.7 ps.", "By frequency, in steps of 50 cm⁻¹ from zero, the shares of the heat are 25, 46, 13, 5, 3, 3 and 2%, with 4% above 350. By branch, counted from the lowest at each wavevector, the first 6 carry 14, 12, 2, 1, 3 and 19%, and the other 66 together 48%.", "These are the 8 modes with the largest shares of the heat on this mesh of 243 wavevectors, each with its number of equivalent wavevectors, its frequency, speed and lifetime, and their joint share: branch 6 at q = (1/9, 0, 0), ×6, 62 cm⁻¹, 7.2 km/s, 6.2 ps, 15.0%; branch 7 at q = (1/9, 0, 1/3), ×12, 66 cm⁻¹, 6.4 km/s, 3.0 ps, 11.9%; branch 2 at q = (1/9, 0, 0), ×6, 35 cm⁻¹, 3.9 km/s, 8.2 ps, 6.0%; branch 1 at q = (1/9, 0, 1/3), ×12, 37 cm⁻¹, 3.0 km/s, 6.6 ps, 5.5%; branch 2 at q = (1/9, 0, 1/3), ×12, 40 cm⁻¹, 3.4 km/s, 3.8 ps, 4.3%; branch 8 at q = (1/9, 0, 1/3), ×12, 78 cm⁻¹, 4.2 km/s, 2.8 ps, 3.2%; branch 1 at q = (1/9, 0, 0), ×6, 19 cm⁻¹, 2.5 km/s, 11 ps, 3.1%; branch 6 at q = (1/9, 1/9, 1/3), ×12, 72 cm⁻¹, 3.5 km/s, 2.2 ps, 1.6%. The modes nearest Γ also stand for the longer waves that the mesh misses, so their shares, and those of the lowest frequencies, depend on the mesh. The four-phonon rates are sampled at random, so the lifetime and share of a mode that is scattered mostly that way can be far off.", "It would be 44% higher without four-phonon scattering, the same with one isotope of each element, and 1% lower by relaxation times, which treat every collision as resisting the flow. Tunnelling between modes gives 31% of it, or 0.53 W/(m K), which is left out of the shares of the heat above. Our own correction for the longest sound waves, which phono3py's mesh samples poorly, gives 12% of the conductivity. In grains of 100 nm, whose walls scatter every phonon, it is 1.54 W/(m K), or 90% as much. That includes 0.53 W/(m K) of tunnelling, which was calculated again with the walls' scattering added to the modes' widths. Of the heat in those grains, tunnelling aside, half is carried below 68 cm⁻¹ and nine tenths below 231, and the lowest three branches carry 27%. With tunnelling, the conductivity within such a grain is 1.85 W/(m K) along a, 1.85 along b and 0.91 along c. Tunnelling isn't calculated again for the mean values without four-phonon scattering and with one isotope of each element, but is held at 0.53 W/(m K).", "By the fitted force constants, the lowest optical mode at Γ is 41 cm⁻¹, moving the atoms mostly perpendicular to c, with 100% of its kinetic energy on O (53% on O1 and 47% on O2); and the lowest mode of the waves that double the cell, at A, is 29 cm⁻¹, moving the atoms mostly perpendicular to c, with 40% of its kinetic energy on O (21% on O2 and 19% on O1), 24% on P (13% on P2 and 12% on P1), 23% on Fe and 12% on K. Under 40 cm⁻¹ the fit can be off by tens of cm⁻¹, and can hide a weak instability. A mode can be low because its atoms are heavy, so these shares needn't show which atom is held most loosely.", "At 300 K its phonons are strongly damped. Heat then also shifts their frequencies, which is left out, and can change the value by a third or more. The widths and the four-phonon share may be too high, and the conductivity too low, since the crystal has stiff bonds, with phonons up to 2558 cm⁻¹, and where such bonds swing, as in a molecular ion, this method can overstate four-phonon scattering. Hydrogen's zero-point motion is large, and its effect on the force constants is left out. In our test, r²SCAN gave LiH 1.5 times its measured conductivity, and NaH 3 times a pressed pellet's.", "A separate calculation of its harmonic spectrum, by frozen waves, found no imaginary mode at its own wavevectors."]}, "run_times": {"this_property": ["Drawing of randomly displaced supercells: 3 s on 4 vCPUs (AMD EPYC).", "r²SCAN+U single point, 34 runs (spin-polarised): from 22 s (144 atoms, 2 k-points) to 1.9 min (144 atoms, 2×2×2 k-mesh) on 16 vCPUs, summing to 29 min.", "PBEsol+U single point (48 atoms, 16 k-points, spin-polarised): 40 s on 4 vCPUs (AMD EPYC).", "PBEsol+U single point (48 atoms, 60 k-points, spin-polarised): 39 s on 16 vCPUs (AMD EPYC).", "PBEsol+U relaxation (48 atoms, 16 k-points, spin-polarised, 5 steps): 24 s on 16 vCPUs (AMD EPYC).", "PBEsol+U single point with band energies, 2 runs (48 atoms, 60 k-points, spin-polarised): 36 s (bands at 4 k-points) and 75 s (bands at 42 k-points) on 16 vCPUs (AMD EPYC).", "PBEsol+U DFPT permittivity and Born charges with their ground state (48 atoms, 45 k-points, further k-points of its own for the field's response, spin-polarised): 2.7 min on 16 vCPUs (AMD EPYC).", "phono3py and FourPhonon, phonon Boltzmann transport with three-phonon scattering and randomly sampled four-phonon processes, after a fit of force constants to given forces (24 atoms, 243 three-phonon q-points): 7.8 min on 16 vCPUs (AMD EPYC).", "Together these used 11 vCPU-hours."]}}